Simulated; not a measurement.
{"formula": "Hf2PS", "space_group": "R3m", "property": "relaxed structure and formation energy", "method": {"name": "r²SCAN", "program": "dft", "known_error": "On compounds other than oxides and halides in our tests, it missed measured formation enthalpies by 0.06 eV per atom and volumes by 1.6% on average. Its competing phases and elements may have used any of our builds. Put on one zero, their energies agreed within 0.13 meV per atom in nine of ten, but about one magnetic run in fifty ended in another state."}, "notes": ["A learned potential took the relaxation's first steps, and DFT finished it. No distortion of lower symmetry was looked for, except any that an order of spins or orbitals brings, so the crystal may be unstable against one.", "The values with spin–orbit coupling rest on a further run, with no atom moved. All the others leave it out.", "The hull is built from a list of measured and predicted phases of these elements, in the same method. Most of those were relaxed by a learned potential and then loosely by DFT, which in a few left the potential's cell as it was.", "In our tests the cohesive energies of 22 transition metals missed by 0.4 eV per atom on average, and a compound carries its elements' errors in proportion.", "The states at the Fermi level are averaged over about 0.1 eV.", "A label such as Hf1 counts that element's sites, in the structure's order.", "The formation energy is relative to hcp Hf, black P (measured enthalpies usually start from red P or else from white P, which lies higher) and orthorhombic S₈.", "Our list of phases has no other structure of this formula, so none was compared."], "values": {"formation_energy_eV_per_atom": -1.404, "energy_above_hull_meV_per_atom": 159, "cohesive_energy_eV_per_atom": 6.17, "band_gap_eV": 0.0, "states_at_fermi_level_per_eV_per_atom": 0.57, "unenhanced_sommerfeld_coefficient_mJ_per_K2_per_mol_of_atoms": 1.35, "density_g_per_cm3": 9.88, "volume_Å3_per_atom": 17.65, "magnetic_order": "none", "formation_energy_with_spin_orbit_eV_per_atom": -1.4, "band_gap_with_spin_orbit_eV": 0.0, "states_at_fermi_level_with_spin_orbit_per_eV_per_atom": 0.57, "dimensions_of_bonding": 3, "is_polar": true, "nearest_neighbours_Å": {"Hf–P": 2.55, "Hf–S": 2.64}, "neighbours": {"Hf1": "3 P at 2.55 Å, 3 S at 2.64 Å and 10 Hf (1 at 3.43, 6 at 3.55 and 3 at 3.66 Å) [HfP₃S₃ octahedron, angles 84 to 94°]", "Hf2": "3 P at 2.55 Å, 3 S at 2.70 Å and 10 Hf (1 at 3.43, 6 at 3.55 and 3 at 3.66 Å) [HfP₃S₃ trigonal prism]", "P": "6 Hf at 2.55 Å", "S": "6 Hf (3 at 2.64 and 3 at 2.70 Å)"}, "lowest_mixture_of_other_formulas": [{"formula": "HfP", "space_group": "P6_3/mmc", "share_of_atoms": 0.5, "formation_energy_eV_per_atom": -1.437, "structure_is_from": "the Materials Project"}, {"formula": "HfS", "space_group": "P-6m2", "share_of_atoms": 0.5, "formation_energy_eV_per_atom": -1.689, "structure_is_from": "the Materials Project"}], "energy_above_that_mixture_meV_per_atom": 159}, "structure": {"cell": {"a": 3.55, "c": 19.41}, "sites": [["Hf", "3a", 0, 0, 0], ["Hf", "3a", 0, 0, 0.1769], ["P", "3a", 0, 0, 0.5882], ["S", "3a", 0, 0, 0.4194]], "relaxed_in": "r²SCAN", "before_relaxation": {"source": "a calculated one from the Alexandria database", "space_group": "R3m", "cell": {"a": 3.565, "c": 19.395}, "sites": [["Hf", "3a", 0, 0, 0], ["Hf", "3a", 0, 0, 0.178], ["P", "3a", 0, 0, 0.5886], ["S", "3a", 0, 0, 0.4203]]}}, "notes_on_the_results": {"notes": ["Through its 3 P and 3 S, each Hf shares a face with 1 Hf, edges with 9 Hf, and corners with 9 Hf (Hf–S/P–Hf 135 to 180°).", "No lower state came from starting with parallel or opposed spins."]}, "run_times": {"relaxation_and_ground_state": ["The learned potential PET-MAD, first guess at the structure, which DFT may not use (4 atoms): 12 s on 4 vCPUs (AMD EPYC).", "r²SCAN single point, 11 runs: from 7 s (4 atoms, 500 k-points, light settings) to 36 s (8 atoms, 256 k-points, spin-polarised, light settings) on 4 vCPUs (Intel Xeon), summing to 3.4 min.", "r²SCAN relaxation (4 atoms, 578 k-points, 5 steps): 25 s on 4 vCPUs (Intel Xeon).", "r²SCAN relaxation (4 atoms, 3,200 k-points, 6 steps): 29 s on 16 vCPUs (Intel Xeon).", "r²SCAN single point with band energies (4 atoms, 722 k-points, bands at 319 k-points): 30 s on 4 vCPUs (Intel Xeon).", "r²SCAN single point with density of states (4 atoms, 2,048 k-points): 24 s on 4 vCPUs (Intel Xeon).", "r²SCAN+SOC single point with density of states (4 atoms, 2,048 k-points): 27 s on 16 vCPUs (Intel Xeon).", "Together these used 34 vCPU-minutes."]}}